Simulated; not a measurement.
{"series": "SiH3OCH(CH3)2*, on the clean faces of conductors", "what_changes": "the face", "about": "These values are gathered from the members' own records, and the series may have further members that aren't given here. A pair of members is compared in the methods that have both. The methods disagree on it if two put it in opposite orders, each by more than any stated margin, and it's otherwise too close to tell if one is within that margin. Signs are counted likewise. A percentage is null where the mean size is within the margin. Agreement between methods doesn't show that they're right.", "quantities": [{"quantity": "the energy of SiH3OCH(CH3)2(g) → SiH3OCH(CH3)2*, in eV", "methods_and_checks": ["Plane-wave PAW DFT. rev-vdW-DF2 made the structures and vibrations, from starts that learned potentials proposed, and r²SCAN+rVV10, optB88-vdW and RPBE are single points on those structures. optB88-vdW is close kin to rev-vdW-DF2, so their agreement shows little, and RPBE has no dispersion, so it binds large fragments too weakly. A star marks what is adsorbed. Each fragment is alone in its cell on a clean face, where a film that grows is crowded and rough. Energies are electronic, with no zero-point energy unless they say so. Against 9 binding energies of H, O and small molecules on Ru, Rh and Ir, derived from measurements, the mean absolute error was 0.33 eV (29% of the mean size) in rev-vdW-DF2, 0.49 (43%) in r²SCAN+rVV10, 0.33 (29%) in optB88-vdW and 0.29 (25%) in RPBE. In rev-vdW-DF2, all of them were too strong. RPBE's error is mostly that of NH₃ and two alkanes, which it binds too weakly or not at all. In rev-vdW-DF2, 7 differences between them of over 0.2 eV (0.61 on average) were 25% off, and 100% had the right sign. So rev-vdW-DF2 missed our pass mark (0.2 eV and 25%, with differences under 50% off and 85% right in sign). Trends between faces are barely tested. No measured case had a halogen, a precursor or a large ligand, or was on Mo or a compound."], "members": [{"member": "C49-TiSi₂(021)", "rev-vdW-DF2": -0.59, "r²SCAN+rVV10": -0.62, "optB88-vdW": -0.67, "RPBE": 0.27}, {"member": "C54-TiSi₂(111)", "rev-vdW-DF2": -0.71, "r²SCAN+rVV10": -0.75, "optB88-vdW": -0.73, "RPBE": 0.22}, {"member": "C54-TiSi₂(131)", "note": "In DFT 2 of its 6 starts didn't stay whole, and the lowest of those became CH3CH(CH3)O* + SiH3*, so this minimum may be a high and short-lived one, whose energy is no guide to how strongly the face binds it.", "rev-vdW-DF2": -1.92, "r²SCAN+rVV10": -2.02, "optB88-vdW": -1.89, "RPBE": -0.71}, {"member": "Ti₅Si₃(0001)", "note": "It has no spin in r²SCAN+rVV10, which would make the slab a stronger magnet. Its energy includes rev-vdW-DF2's change with spin less the clean slab's, of -0.02 eV. It had the program's warning on its electronic state: unconfirmed state.", "rev-vdW-DF2": -2.97, "r²SCAN+rVV10": -3.16, "optB88-vdW": -2.93, "RPBE": -1.73}], "agreement": {"margin": 0.05, "all methods but RPBE": {"on_each_member's_sign": {"agree": 4, "disagree": 0}, "on_each_pair's_order": {"agree": 6, "disagree": 0}}, "all methods": {"on_each_member's_sign": {"agree": 2, "disagree": 2}, "on_each_pair's_order": {"agree": 5, "disagree": 0, "too_close_to_tell": 1}}, "r²SCAN+rVV10 against rev-vdW-DF2": {"on_each_member's_sign": {"agree": 4, "disagree": 0}, "on_each_pair's_order": {"agree": 6, "disagree": 0}, "mean_difference": -0.09, "mean_absolute_difference_as_percent_of_the_mean_size": 5.8, "mean_absolute_difference_in_changes_between_members_as_percent_of_their_mean_size": 6.5}, "optB88-vdW against rev-vdW-DF2": {"on_each_member's_sign": {"agree": 4, "disagree": 0}, "on_each_pair's_order": {"agree": 6, "disagree": 0}, "mean_difference": -0.0075, "mean_absolute_difference_as_percent_of_the_mean_size": 2.7, "mean_absolute_difference_in_changes_between_members_as_percent_of_their_mean_size": 4.9}, "RPBE against rev-vdW-DF2": {"on_each_member's_sign": {"agree": 2, "disagree": 2}, "on_each_pair's_order": {"agree": 5, "disagree": 0, "too_close_to_tell": 1}, "mean_difference": 1.06, "mean_absolute_difference_as_percent_of_the_mean_size": 68.5, "mean_absolute_difference_in_changes_between_members_as_percent_of_their_mean_size": 17.0}}}]}